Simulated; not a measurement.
{"formula": "Cs4Pr3BiS8", "space_group": "R-3m", "property": "band gap", "method": {"name": "HSE06, without phonons or spin–orbit coupling, but for the values that name the coupling", "program": "our DFT code", "known_error": "In our tests on six semiconductors with 4f electrons in the core, HSE06's gap was narrower than the measured one, mostly an edge of absorption, by 0.35 eV on average and by up to 0.6."}, "notes": ["Whether the gap is direct is left open, since the calculated cell is nearly 4 copies of a smaller one, whose bands it folds together.", "Real 4f levels can lie within the gap, and absorb light below it.", "The remaining notes are on the crystal's structure and ground state.", "Pr is calculated as trivalent, with its 4f electrons held in the core, so their moment and levels are left out. Its PAW file is pslibrary's, regenerated with an added f projector that was set by agreement with VASP.", "The ground state's values with spin–orbit coupling are our DFT code's without it, plus the changes that VASP finds in r²SCAN, since our DFT code can't add it with our PAW files that hold 4f electrons in the core."], "structure": {"cell": {"a": 8.447, "c": 24.158}, "sites": [["Cs", "3a", 0, 0, 0], ["Cs", "9e", 0.5, 0, 0], ["Pr", "9d", 0.5, 0, 0.5], ["Bi", "3b", 0, 0, 0.5], ["S", "6c", 0, 0, 0.2301], ["S", "18h", 0.1655, 0.8345, 0.5634]], "relaxed_in": "r²SCAN+rVV10", "starting_structure": "a calculated one from the Alexandria database"}, "values": {"band_gap_eV": 2.91, "gap_type": null, "least_direct_gap_eV": null, "band_gap_with_spin_orbit_eV": 2.88}, "ground_state": {"method": "r²SCAN+rVV10", "program": "our DFT code", "energy_above_hull_meV_per_atom": 1, "band_gap_eV": 2.42, "band_gap_with_spin_orbit_eV": 2.4, "magnetic_order_without_4f_moments": "none"}, "notes_on_the_results": {"notes": ["The gap with spin–orbit coupling is HSE06's, less the 0.03 eV that the coupling takes from the gap in VASP's r²SCAN on this structure. That is only an estimate. The coupling can't be added in our DFT code, since our PAW files with 4f electrons in the core are only scalar-relativistic."]}, "run_times": {"this_property": ["Our DFT code, HSE06 single point with band energies (16 atoms, 25 k-points, bands at 3 k-points): 3.0 min on 16 vCPUs (Intel Xeon)."]}}